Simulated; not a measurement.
{"series": "Permittivity and gap: perovskite SrTiO₃ with 1 M for Ti in 4 formula units, as a (001) film at +1% biaxial strain", "what_changes": "M", "about": "These values are gathered from the members' own records, and the series may have further members that aren't given here. A pair of members is compared in the methods that have both. The methods disagree on it if two put it in opposite orders, each by more than any stated margin, and it's otherwise too close to tell if one is within that margin. Signs are counted likewise. A percentage is null where the mean size is within the margin. Agreement between methods doesn't show that they're right.", "quantities": [{"quantity": "1000 over the static permittivity normal to the film", "methods_and_checks": ["DFT in VASP at 0 K, in small ordered cells, from structures that the learned potential PET-MAD proposed. Each functional has its own relaxations. A ferroelectric cell's permittivity is that of one frozen domain. So a dopant or strain that makes it more polar can lower it here, and yet raise it at room temperature, by bringing the Curie point nearer. No such permittivity has a check against measurements. Of the checks against measurements that bear on such cells, r²SCAN+rVV10 passed 2 and missed 4, as the members' records say. It missed the check of changes with doping and alloying. A doped cell is one arrangement in one shape of cell, either of which can decide the sign of a change. Undoped SrTiO₃ is slightly ferroelectric here in r²SCAN+rVV10 and PBEsol, but not in the LDA, so a change that undoes this can raise its permittivity. The real crystal isn't polar even when cold, because of its ions' quantum motion, which is left out here."], "members": [{"member": "Hf", "note": "By formal charges, its ions' shifts give a polarisation in µC/cm² of 16.1 in r²SCAN+rVV10, 18.8 in PBEsol and 16.1 in the LDA. Its own record lists a doubt.", "r²SCAN+rVV10": 17.2, "PBEsol": 18.6, "LDA": 14.6}, {"member": "Zr", "note": "By formal charges, its ions' shifts give a polarisation in µC/cm² of 17.8 in r²SCAN+rVV10, 20.4 in PBEsol and 17.7 in the LDA. Its own record lists a doubt.", "r²SCAN+rVV10": 18.8, "PBEsol": 19.3, "LDA": 15.9}], "agreement": {"margin": 0.4, "all methods": {"on_each_member's_sign": {"agree": 2, "disagree": 0}, "on_each_pair's_order": {"agree": 1, "disagree": 0}}, "PBEsol against r²SCAN+rVV10": {"on_each_member's_sign": {"agree": 2, "disagree": 0}, "on_each_pair's_order": {"agree": 1, "disagree": 0}, "mean_difference": 0.95, "mean_absolute_difference_as_percent_of_the_mean_size": 5.3, "mean_absolute_difference_in_changes_between_members_as_percent_of_their_mean_size": 56.3}, "LDA against r²SCAN+rVV10": {"on_each_member's_sign": {"agree": 2, "disagree": 0}, "on_each_pair's_order": {"agree": 1, "disagree": 0}, "mean_difference": -2.75, "mean_absolute_difference_as_percent_of_the_mean_size": 15.3, "mean_absolute_difference_in_changes_between_members_as_percent_of_their_mean_size": 18.8}}}, {"quantity": "1000 over the mean static permittivity", "methods_and_checks": ["DFT in VASP at 0 K, in small ordered cells, from structures that the learned potential PET-MAD proposed. Each functional has its own relaxations. A ferroelectric cell's permittivity is that of one frozen domain. So a dopant or strain that makes it more polar can lower it here, and yet raise it at room temperature, by bringing the Curie point nearer. No such permittivity has a check against measurements. Of the checks against measurements that bear on such cells, r²SCAN+rVV10 passed 2 and missed 4, as the members' records say. It missed the check of changes with doping and alloying. A doped cell is one arrangement in one shape of cell, either of which can decide the sign of a change. Undoped SrTiO₃ is slightly ferroelectric here in r²SCAN+rVV10 and PBEsol, but not in the LDA, so a change that undoes this can raise its permittivity. The real crystal isn't polar even when cold, because of its ions' quantum motion, which is left out here."], "members": [{"member": "Hf", "note": "By formal charges, its ions' shifts give a polarisation in µC/cm² of 16.1 in r²SCAN+rVV10, 18.8 in PBEsol and 16.1 in the LDA. Its own record lists a doubt.", "r²SCAN+rVV10": 15.7, "PBEsol": 16.4, "LDA": 14.0}, {"member": "Zr", "note": "By formal charges, its ions' shifts give a polarisation in µC/cm² of 17.8 in r²SCAN+rVV10, 20.4 in PBEsol and 17.7 in the LDA. Its own record lists a doubt.", "r²SCAN+rVV10": 16.2, "PBEsol": 16.4, "LDA": 14.8}], "agreement": {"margin": 0.4, "all methods": {"on_each_member's_sign": {"agree": 2, "disagree": 0}, "on_each_pair's_order": {"agree": 0, "disagree": 0, "too_close_to_tell": 1}}, "PBEsol against r²SCAN+rVV10": {"on_each_member's_sign": {"agree": 2, "disagree": 0}, "on_each_pair's_order": {"agree": 0, "disagree": 0, "too_close_to_tell": 1}, "mean_difference": 0.45, "mean_absolute_difference_as_percent_of_the_mean_size": 2.8, "mean_absolute_difference_in_changes_between_members_as_percent_of_their_mean_size": 100.0}, "LDA against r²SCAN+rVV10": {"on_each_member's_sign": {"agree": 2, "disagree": 0}, "on_each_pair's_order": {"agree": 1, "disagree": 0}, "mean_difference": -1.55, "mean_absolute_difference_as_percent_of_the_mean_size": 9.7, "mean_absolute_difference_in_changes_between_members_as_percent_of_their_mean_size": 60.0}}}, {"quantity": "the permittivity between fields of ±1 MV/cm normal to the film", "methods_and_checks": ["DFT in VASP at 0 K, in small ordered cells, from structures that the learned potential PET-MAD proposed. Each functional has its own relaxations. Of the checks against measurements that bear on such cells, r²SCAN+rVV10 passed none and missed 1, as the members' records say. A doped cell is one arrangement in one shape of cell, either of which can decide the sign of a change."], "members": [{"member": "Hf", "note": "The field switches it in every functional. Its own record lists a doubt.", "r²SCAN+rVV10": 168.0, "PBEsol": 180.0, "LDA": 158.0}, {"member": "Zr", "note": "The field switches it in r²SCAN+rVV10 and the LDA. Its own record lists a doubt.", "r²SCAN+rVV10": 175.0, "PBEsol": 56.7, "LDA": 163.0}], "agreement": {"margin": 4.7, "all methods": {"on_each_member's_sign": {"agree": 2, "disagree": 0}, "on_each_pair's_order": {"agree": 0, "disagree": 1}}, "PBEsol against r²SCAN+rVV10": {"on_each_member's_sign": {"agree": 2, "disagree": 0}, "on_each_pair's_order": {"agree": 0, "disagree": 1}, "mean_difference": -53.1, "mean_absolute_difference_as_percent_of_the_mean_size": 38.0, "mean_absolute_difference_in_changes_between_members_as_percent_of_their_mean_size": 1861.4}, "LDA against r²SCAN+rVV10": {"on_each_member's_sign": {"agree": 2, "disagree": 0}, "on_each_pair's_order": {"agree": 1, "disagree": 0}, "mean_difference": -11.0, "mean_absolute_difference_as_percent_of_the_mean_size": 6.4, "mean_absolute_difference_in_changes_between_members_as_percent_of_their_mean_size": 28.6}}}, {"quantity": "the gap, in eV", "methods_and_checks": ["DFT in VASP at 0 K, in small ordered cells, from structures that the learned potential PET-MAD proposed. Each functional has its own relaxations, but for the hybrids and any G₀W₀, which are on the r²SCAN+rVV10 structures. Of the checks against measurements that bear on such cells, HSE06 passed 1 and missed none, as the members' records say. A doped cell is one arrangement in one shape of cell, either of which can decide the sign of a change."], "members": [{"member": "Hf", "note": "Its own record lists a doubt.", "r²SCAN+rVV10": 2.89, "PBEsol": 2.57, "LDA": 2.43, "HSE06": 4.04, "dielectric-dependent hybrid": 4.17}, {"member": "Zr", "note": "Its own record lists a doubt.", "r²SCAN+rVV10": 2.93, "PBEsol": 2.6, "LDA": 2.46, "HSE06": 4.08, "dielectric-dependent hybrid": 4.2}], "agreement": {"margin": 0.02, "all methods": {"on_each_member's_sign": {"agree": 2, "disagree": 0}, "on_each_pair's_order": {"agree": 1, "disagree": 0}}, "PBEsol against r²SCAN+rVV10": {"on_each_member's_sign": {"agree": 2, "disagree": 0}, "on_each_pair's_order": {"agree": 1, "disagree": 0}, "mean_difference": -0.325, "mean_absolute_difference_as_percent_of_the_mean_size": 11.2, "mean_absolute_difference_in_changes_between_members_as_percent_of_their_mean_size": 25.0}, "LDA against r²SCAN+rVV10": {"on_each_member's_sign": {"agree": 2, "disagree": 0}, "on_each_pair's_order": {"agree": 1, "disagree": 0}, "mean_difference": -0.465, "mean_absolute_difference_as_percent_of_the_mean_size": 16.0, "mean_absolute_difference_in_changes_between_members_as_percent_of_their_mean_size": 25.0}, "HSE06 against r²SCAN+rVV10": {"on_each_member's_sign": {"agree": 2, "disagree": 0}, "on_each_pair's_order": {"agree": 1, "disagree": 0}, "mean_difference": 1.15, "mean_absolute_difference_as_percent_of_the_mean_size": 39.5, "mean_absolute_difference_in_changes_between_members_as_percent_of_their_mean_size": 0.0}, "dielectric-dependent hybrid against r²SCAN+rVV10": {"on_each_member's_sign": {"agree": 2, "disagree": 0}, "on_each_pair's_order": {"agree": 1, "disagree": 0}, "mean_difference": 1.27, "mean_absolute_difference_as_percent_of_the_mean_size": 43.8, "mean_absolute_difference_in_changes_between_members_as_percent_of_their_mean_size": 25.0}}}]}